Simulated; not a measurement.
{"film": "amorphous In–Ga–Zn oxide (In:Ga:Zn = 4:1:1)", "defect": "an oxygen vacancy", "method": "Plane-wave PAW DFT in VASP 6.6.1, with the potentials In_d, Ga_d_GW, Zn, O and H, at 450 eV, in a periodic amorphous cell of about 72 metal atoms, made self-consistent at the one k-point (¼, ¼, ¼). Each run begins with a rough one in PBEsol, which in a charged cell gives a BRMIX warning, as it starts from neutral atoms. Every run is a single point at a structure that r²SCAN relaxed in our DFT code, in a cell that a learned potential had quenched. A defect's structure is a minimum from a search about one site. It needn't be the lowest there, nor its charge the stable one. The cell has one defect for about 100 O, and a uniform background cancels any charge. Its O are matched to the perfect film's by the least movement, which also names any vacant site, and a distance from the defect is from the nearest of that site and its H. r²SCAN and LAK are meta-GGAs, and HSE06 is a screened hybrid. A quadrupole coupling, as NMR sees it, is C_Q = eQV_zz/h, where V_zz is the largest principal value in size of the electric field gradient at the nucleus, with the atoms at rest and no spin. η is that tensor's asymmetry, from 0 to 1, and near 1 the sign of C_Q means little. Q is 2.85783 for ²H, −25.58 for ¹⁷O, 772 for ¹¹⁵In, 107 for ⁷¹Ga and 122 for ⁶⁷Zn, in mb (Pyykkö, Mol. Phys. 116, 1328, 2018), the last good to 8%. The cores are frozen, so their polarisation is left out. The atoms described are any H, any hydroxyl's O, the nearest metal to any H on metal and, where electrons are trapped, the nearby metal or pair of metals whose spheres gain most s electrons in r²SCAN. Beside an H, those must also match the metals that hold the electrons in our DFT code. If that leaves no O or no metal, the most changed one is added, which is that within 4 Å whose 1s level the defect moves most, up or down. In, Ga and Zn count as bonded to O within 2.65, 2.35 and 2.5 Å, and to H within 2.45, 2.2 and 2.25, and H to O within 1.3.", "film's_making": "The film is modelled by 7 cubic, periodic and stoichiometric cells of 174 atoms, with no surface and no hydrogen of their own. A learned potential cooled each from a melt, at 10 K/ps from 1,900 to 700 K, at no pressure. 1 more of this film's cells was dropped for beginning to crystallise. r²SCAN relaxed the cells to zero pressure, though a cube keeps a shear stress of about 1 GPa, and aged them: it put a vacancy (neutral, and +2) or a proton at each O, or a hydride beside each metal atom, relaxed, undid that and relaxed again, and kept any form that was over 0.04 eV lower with no O–O or metal–metal bond. A wider search can still find lower ones. A sputtered or ALD film isn't made so, and its structure may differ.", "known_errors": "Against PySCF's r²SCAN with all electrons in 11 small molecules, the gradients at In, Ga and Zn were on average 10 to 12% too small with the usual potentials, and 2 to 4% with semicore ones, which free the next s and p shells. With either they were about 4% too small at O, and 3% too large at H. In four cells of amorphous InGaZnO₄, semicore potentials raised In's by 10%, Ga's by 9% and Zn's by 4%. No value here is corrected for that. In five defects' cells with the usual potentials, a cutoff of 600 eV or four k-points moved an element's in r²SCAN by under 1% on average. No larger cell was tried, and no second code has repeated a film.", "lab_check": "Against seven measured couplings of Zn, Ga and O in crystalline oxides and hydroxides, r²SCAN's median miss was 20%, which misses our bar of 15%, LAK's 20% and HSE06's 18%. r²SCAN's were 20 to 26% too small at three Ga, 43% at the one Zn, and up to 17% too large at three O. With semicore potentials, which we tried afterwards, its median miss was 18%. We found none at In or H, or in a film.", "series": "Quadrupole couplings: oxygen vacancies in amorphous In–Ga–Zn oxide (In:Ga:Zn = 4:1:1)", "cell": {"name": "cell 3, site 163", "atoms_with_no_defect": "In48 Ga12 Zn12 O102", "side_Å": 13.18, "film's_density_g/cm³": 6.37}, "charge": "+2", "metals_about_the_vacant_site_in_the_perfect_film": "In4", "atoms_within_4_Å_of_the_defect_or_described_below,_by_their_numbers_in_this_cell,_xyz_in_Å": "the vacant site: 0.00 0.00 0.00; O 123: -0.71 -1.88 0.98; In 41: -0.79 1.61 1.39; In 17: 1.73 1.13 -1.00; O 166: 2.34 0.07 0.79; In 31: 1.17 -1.48 1.71; In 40: -1.50 -1.84 -0.99; O 116: 1.00 2.45 0.50; O 113: -2.58 0.97 0.48; O 125: 0.04 0.26 2.83; O 145: -1.47 -0.45 -2.44; O 142: 2.31 -0.69 -1.86; O 119: 0.42 2.21 -2.21; O 133: 2.24 -2.56 0.22; O 76: -1.41 3.30 0.14; Ga 55: -3.55 -0.44 1.12; O 120: -0.25 -3.29 -1.82; O 134: -3.21 -2.11 0.28; In 4: -1.08 1.37 -3.47; In 37: 1.83 -2.95 -1.85", "nuclei": [{"nucleus": "¹⁷O of atom 123", "is": "the most changed O within 4 Å", "neighbours_(and_how_many_O_each_metal_has)": "In at 2.06 Å (5 O), In at 2.12 Å (5 O), In at 2.14 Å (5 O)", "from_the_defect_Å": 2.24, "in_the_perfect_film": "In at 2.00 Å (5 O), In at 2.06 Å (6 O), In at 2.19 Å (5 O)", "moved_from_there_Å": 0.4, "in_the_perfect_film_in_r²SCAN": {"C_Q_MHz": 4.72, "η": 0.73}, "C_Q_MHz": {"r²SCAN": 5.65, "LAK": 5.33, "HSE06": 5.9}, "η": {"r²SCAN": 0.03, "LAK": 0.07, "HSE06": 0.05}}, {"nucleus": "¹¹⁵In of atom 17", "is": "the most changed metal within 4 Å", "neighbours": "O at 2.09, 2.10, 2.12, 2.16 and 2.22 Å; nearest metal Zn at 3.12 Å", "from_the_defect_Å": 2.29, "in_the_perfect_film": "O at 2.10, 2.13, 2.13, 2.15, 2.21 and 2.40 Å; nearest metal Zn at 3.19 Å", "moved_from_there_Å": 0.19, "in_the_perfect_film_in_r²SCAN": {"C_Q_MHz": 153, "η": 0.68}, "C_Q_MHz": {"r²SCAN": 350, "LAK": 345, "HSE06": 370}, "η": {"r²SCAN": 0.39, "LAK": 0.39, "HSE06": 0.4}}], "other_atoms_within_4_Å": {"columns": "the atom (and its neighbours), its distance from the defect in Å, C_Q in MHz in the perfect film in r²SCAN, the same here in r²SCAN, LAK and HSE06, and η here in r²SCAN", "rows": ["In 41 (5 O, was 6 O) 2.28 114 173 171 186 0.52", "O 166 (In3Zn) 2.47 -2.28 -2.27 -2.18 -2.38 0.77", "In 31 (5 O, was 6 O) 2.54 -169 106 105 113 0.26", "In 40 (5 O) 2.57 -184 275 271 286 0.80", "O 116 (In4) 2.69 2.34 3.99 3.85 4.08 0.51", "O 113 (In2Ga) 2.80 5.20 4.91 4.43 5.20 0.32", "O 125 (In3Zn) 2.84 -1.09 1.94 1.82 2.12 0.66", "O 145 (In3) 2.89 4.67 5.39 4.90 5.73 0.75", "O 142 (In3Zn) 3.05 3.60 3.50 3.21 3.73 0.46", "O 119 (In3Zn) 3.15 -2.59 2.71 2.53 2.86 0.83", "O 133 (In4) 3.41 -2.44 -2.53 -2.35 -2.69 0.74", "O 76 (In3Ga) 3.60 2.59 2.97 2.87 3.08 0.46", "Ga 55 (4 O) 3.75 16.2 16.1 16.1 16.8 0.24", "O 120 (In4) 3.77 0.98 -0.87 -0.71 -1.00 0.42", "O 134 (In2Ga2) 3.85 3.73 -2.57 -2.44 -2.64 0.90", "In 4 (6 O) 3.88 287 271 269 284 0.15", "In 37 (6 O) 3.93 262 291 290 304 0.48"]}, "run_times": ["r²SCAN ground state, with core levels and field gradients, in VASP, 2 runs (173 to 174 atoms): 561 to 734 s each on 16 vCPUs (AMD EPYC, Intel Xeon).", "LAK ground state, with core levels and field gradients, in VASP (173 atoms): 535 s on 16 vCPUs (AMD EPYC).", "HSE06 ground state, with core levels and field gradients, in VASP (173 atoms): 3,167 s on 16 vCPUs (Intel Xeon)."]}